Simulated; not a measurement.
{"formula": "Gd3BiO3", "space_group": "C2/m", "property": "phonon spectrum", "method": {"name": "harmonic phonons by finite displacements in r²SCAN", "program": "The DFT code for the forces and phonopy 4.13 for the interpolation, with our own scripts for the force constants and sums", "known_error": "In our tests of r²SCAN on magnetic insulators, mostly with a U, the highest optical frequency at Γ, without any longitudinal shift, was typically 1% from the measured one and at worst 35% (17 crystals), and the entropy, which lacks the spins' part, up to 22% too low (4)."}, "notes": ["The force constants are from frozen waves at 8 distinct wavevectors, on a superlattice that is at least 7 Å across.", "Its magnetic state has less symmetry than its space group, as has any distortion that comes with it, which can split modes, and where it makes two kinds of one named point, the softer is listed.", "The sums over the modes are given whether or not the crystal survives to each temperature, and leave out anharmonicity, thermal expansion and the spins' part.", "An instability between the calculated wavevectors could be missed, as could a weak one to a uniform strain.", "The Debye temperature is that of a Debye spectrum with the same mean frequency, and can lie far from the usual one, which rests on the sound waves.", "The dispersion's lines are in the reciprocal axes of the conventional cell, and run from Γ up to the wave that doubles the primitive cell. A point with * is interpolated, which is least sure for the lowest branches, and can make a real mode imaginary. On a superlattice under 10 Å across, a low mode with * can be off by half or more, as one was in our test of HfVGe. The moments make some equivalent directions unlike. Each line is only one of those, and its indices don't say which. Here the interpolation may well make the lowest modes too soft. Without the LO–TO splitting, its longitudinal modes may be too low at ζ = 0, and any interpolated point is less sure.", "Wavevectors q are in the reciprocal axes of the conventional cell.", "The vibrations are calculated without spin–orbit coupling, which can shift them with such heavy atoms.", "The remaining notes are on the crystal's structure and ground state.", "The ground state's band edges weren't searched for again with spin–orbit coupling, so its gap with that may be too wide. The ground state's two gaps alone don't show whether spin–orbit coupling has inverted the bands.", "r²SCAN can choose the wrong magnetic order, or give one to a crystal that really has none."], "caution": "Some of these results are doubtful; see the notes after them.", "values": {"has_imaginary_modes": false, "highest_frequency_cm-1": 548, "optical_frequencies_at_gamma_cm-1": [48, 59, 72, 73, 74, 78, 82, 86, 88, 90, 99, 103, 108, 109, 114, 120, 127, 127, 149, 152, 168, 221, 231, 247, 299, 332, 350, 352, 359, 364, 367, 384, 384, 391, 436, 447, 449, 496, 511], "frequencies_at_zone_boundary_cm-1": {"q = (0, 0, 1/2)": [32, 32, 35, 38, 58, 64, 64, 76, 76, 85, 90, 93, 94, 98, 101, 103, 108, 115, 120, 127, 139, 151, 156, 174, 230, 237, 247, 298, 336, 343, 355, 359, 366, 379, 384, 392, 435, 436, 445, 488, 496, 515], "q = (1, 0, 0)": [44, 51, 53, 58, 60, 66, 66, 72, 74, 78, 81, 91, 97, 99, 104, 109, 112, 114, 118, 124, 130, 141, 150, 178, 205, 230, 263, 309, 337, 346, 358, 361, 368, 371, 384, 396, 420, 432, 437, 476, 516, 534], "q = (1, 0, 1/2)": [49, 54, 55, 55, 63, 64, 68, 75, 77, 78, 82, 90, 91, 92, 98, 112, 115, 115, 117, 119, 134, 138, 161, 172, 217, 218, 267, 308, 337, 346, 360, 360, 368, 369, 384, 386, 421, 437, 452, 467, 520, 548], "q = (1/2, 1/2, 0)": [60, 68, 71, 72, 76, 78, 78, 81, 86, 86, 97, 98, 103, 108, 114, 116, 117, 126, 156, 167, 180, 181, 188, 189, 206, 216, 230, 246, 333, 337, 350, 350, 365, 372, 375, 380, 436, 453, 460, 463, 508, 518], "q = (1/2, 1/2, 1/2)": [60, 68, 69, 71, 78, 79, 81, 82, 84, 87, 95, 97, 104, 108, 114, 118, 121, 126, 157, 163, 170, 179, 190, 196, 206, 215, 230, 246, 334, 337, 349, 351, 368, 371, 377, 380, 437, 451, 461, 462, 506, 519]}, "dispersion_cm-1": {"(ζ, 0, 0)": {"ζ = 0": [0, 0, 0, 48, 59, 73, 73, 74, 78, 82, 86, 88, 90, 99, 103, 108, 109, 114, 120, 127, 127, 149, 152, 168, 221, 231, 247, 299, 332, 350, 352, 359, 364, 367, 384, 385, 391, 436, 447, 449, 496, 511], "ζ = 1/2*": [21, 33, 52, 53, 53, 65, 71, 75, 76, 83, 84, 85, 93, 96, 96, 107, 111, 116, 116, 122, 137, 150, 151, 171, 213, 233, 256, 298, 335, 345, 355, 359, 367, 370, 385, 386, 421, 437, 442, 454, 507, 519], "ζ = 1": [44, 51, 53, 58, 60, 66, 66, 72, 74, 78, 81, 91, 97, 99, 104, 109, 112, 114, 118, 124, 130, 141, 150, 178, 205, 230, 263, 309, 337, 346, 358, 361, 368, 371, 384, 396, 420, 432, 437, 476, 516, 534]}, "(0, ζ, 0)": {"ζ = 0": [0, 0, 0, 48, 59, 73, 73, 74, 78, 82, 86, 88, 90, 99, 103, 108, 109, 114, 120, 127, 127, 149, 152, 168, 221, 231, 247, 299, 332, 350, 352, 359, 364, 367, 384, 385, 391, 436, 447, 449, 496, 511], "ζ = 1/2*": [60, 67, 68, 70, 77, 78, 78, 81, 83, 87, 90, 99, 106, 107, 115, 116, 123, 124, 156, 173, 175, 180, 185, 190, 207, 215, 225, 249, 321, 339, 344, 357, 357, 377, 380, 388, 443, 446, 460, 463, 512, 514], "ζ = 1": [44, 51, 53, 58, 60, 66, 66, 72, 74, 78, 81, 91, 97, 99, 104, 109, 112, 114, 118, 124, 130, 141, 150, 178, 205, 230, 263, 309, 337, 346, 358, 361, 368, 371, 384, 396, 420, 432, 437, 476, 516, 534]}, "(0, 0, ζ)": {"ζ = 0": [0, 0, 0, 48, 59, 73, 73, 74, 78, 82, 86, 88, 90, 99, 103, 108, 109, 114, 120, 127, 127, 149, 152, 168, 221, 231, 247, 299, 332, 350, 352, 359, 364, 367, 384, 385, 391, 436, 447, 449, 496, 511], "ζ = 1/4*": [18, 18, 26, 48, 51, 66, 74, 77, 77, 86, 86, 90, 94, 99, 101, 106, 108, 114, 118, 127, 134, 152, 154, 171, 229, 231, 247, 297, 333, 347, 353, 359, 365, 380, 384, 392, 405, 436, 444, 466, 502, 510], "ζ = 1/2": [32, 32, 35, 38, 58, 64, 64, 76, 76, 85, 90, 93, 94, 98, 101, 103, 108, 115, 120, 127, 139, 151, 156, 174, 230, 237, 247, 298, 336, 343, 355, 359, 366, 379, 384, 392, 435, 436, 445, 488, 496, 515]}}, "density_of_states": {"bin_width_cm-1": 40, "percent_of_modes": [1, 17, 22, 10, 7, 6, 3, 1, 8, 11, 3, 7, 4, 0]}, "mean_frequency_cm-1": 218, "mean_frequency_by_element_cm-1": {"Gd": 121, "Bi": 80, "O": 360}, "debye_temperature_of_the_mean_frequency_K": 417, "widest_gap_cm-1": 12, "branch_groups": [{"branches": 24, "range_cm-1": [0, 196], "kinetic_energy_percent": {"Gd": 71, "Bi": 25}}, {"branches": 4, "range_cm-1": [204, 309], "kinetic_energy_percent": {"O": 82, "Gd": 18}}, {"branches": 14, "range_cm-1": [321, 548], "kinetic_energy_percent": {"O": 97}}], "zero_point_energy_meV_per_atom": 40.5, "vibrational_free_energy_meV_per_atom": {"50 K": 40, "100 K": 36, "200 K": 17, "298 K": -11, "600 K": -138, "1000 K": -365}, "vibrational_entropy_J_per_K_mol_atoms": {"50 K": 4.3, "100 K": 11.6, "200 K": 23.3, "298 K": 31.6, "600 K": 47.9, "1000 K": 60.4}, "isochoric_heat_capacity_J_per_K_mol_atoms": {"50 K": 7.6, "100 K": 13.6, "200 K": 19.7, "298 K": 22.1, "600 K": 24.2, "1000 K": 24.7}, "isochoric_specific_heat_at_298_K_J_per_g_K": 0.213, "mean_on_site_force_constant_N_per_m": {"Gd": 168, "Bi": 87, "O": 132}, "rms_displacement_along_one_axis_at_298_K_Å": null, "rms_displacement_along_one_axis_at_0_K_Å": null, "rms_displacement_by_axis_at_298_K_Å": null}, "structure": {"cell": {"a": 13.318, "b": 3.953, "c": 11.896, "beta": 118.63}, "sites": [["Gd", "4i", 0.1212, 0, 0.4404], ["Gd", "4i", 0.1292, 0, 0.9025], ["Gd", "4i", 0.347, 0, 0.7952], ["Bi", "4i", 0.3799, 0, 0.3195], ["O", "4i", 0.0626, 0, 0.1958], ["O", "4i", 0.3104, 0, 0.5912], ["O", "4i", 0.339, 0, 0.9873]], "relaxed_in": "r²SCAN", "starting_structure": "a calculated one from the Materials Project"}, "ground_state": {"method": "r²SCAN", "program": "dft", "energy_above_hull_meV_per_atom": 8, "magnetic_order": "antiferromagnetic"}, "notes_on_the_results": {"notes": ["No Born charges could be had, so the LO–TO splitting is left out near Γ, and the top of each band of modes may be too low. So may the highest frequency, and any gap between the bands may be too wide or not be real.", "No mode is imaginary at the wavevectors that were calculated. Between them the interpolation dips to 3i cm⁻¹ in a few modes, which is probably its own error.", "The zone's boundary is listed only where a wave doubles the cell. The softest mode there has 54% of its kinetic energy on Gd and 42% on Bi, and moves the atoms mostly along a. Bi moves furthest.", "The displacements are unsettled and may be far off, and the sums at 50 to 200 K are less sure than the rest, since they rest on the longest waves, which the interpolation makes too soft.", "The forces are those of its calculated antiferromagnetic order at 0 K.", "The remaining notes are on the crystal's structure and ground state.", "At its size, the gap in r²SCAN is typically 20 to 40% too narrow, by our tests, and can be under half the real one."]}, "run_times": {"this_property": ["r²SCAN single point, 190 runs (spin-polarised): from 6.5 min (28 atoms, 120 k-points) to 2.4 h (56 atoms, 60 k-points) on 16 vCPUs, summing to 137 h.", "PBEsol single point, 3 runs (28 atoms, spin-polarised): from 22 s (18 k-points) to 2.3 min (96 k-points) on 16 vCPUs (AMD EPYC), summing to 4.4 min.", "PBEsol relaxation (28 atoms, 40 k-points, spin-polarised, 7 steps): 4.5 min on 16 vCPUs (AMD EPYC).", "PBEsol single point with band energies, 2 runs (28 atoms, 90 k-points, spin-polarised): 3.6 min (bands at 145 k-points) and 4.0 min (bands at 23 k-points) on 16 vCPUs (AMD EPYC).", "phonopy, phonon spectrum and thermal properties from given force constants (14 atoms): 2 s on 4 vCPUs (AMD EPYC).", "phonopy, phonon density of states from given force constants (14 atoms): 1 s on 4 vCPUs (AMD EPYC).", "phonopy, phonon dispersion from given force constants (14 atoms): 1 s on 4 vCPUs (AMD EPYC).", "Together these used 2203 vCPU-hours."]}}